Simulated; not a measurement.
{"formula": "Y4CoIn3", "space_group": "P4/mmm", "property": "orbital make-up of the electronic states", "method": {"name": "r²SCAN, with Löwdin's projections of the states", "program": "our DFT code", "known_error": "In our tests on 61 crystals, our DFT code and VASP agreed within 0.05 eV on a centre and 1 point on a share nine times in ten, but another choice of orbitals often changes a share by 10 to 60% of itself, and typically moves a centre by 0.1 eV, or by 0.3 for an early metal's d and 0.7 for a metal's p."}, "notes": ["Our DFT code projects the states on free atoms' orbitals, made orthogonal by Löwdin's method, and our own script averages over energy, so counts and shares are approximate.", "A shell's centre is the mean energy of the middle 80% of its filled states, over all its element's atoms, and its marks are the means around their 10% and 90% points. Its count includes its share of the bonds, so a formally empty shell has one too.", "Energies are from the Fermi level, and states are counted down to −12 eV, or −17 for Y 4d, In 5s and In 5p. A shell may have gaps between its marks, so its centre is a mean and needn't be a level. Weight in a distant band can pull a mark far out, and the centre too.", "Densities of states are of both spins, and are converged to about 5%, except beside narrow peaks and in dips. Those at the Fermi level are averaged over about 0.1 eV, so beside a steep edge they take in its tail.", "The rest of the states lies in shells that aren't named, such as most elements' outer s, or in no orbital, as between the atoms. Most metals' empty p shells aren't projected on, so their neighbours' counts and shares take in part of that weight.", "The d shell of Y is wide enough to take in part of the neighbours' states, so its weight in the filled states and at the Fermi level can be too high.", "These states are calculated without spin–orbit coupling, which would split In 5p.", "The remaining notes are on the crystal's structure and ground state.", "r²SCAN puts the magnetic metals Cr, Fe and Co too low in energy beside many of their compounds, so one that has been made can seem unstable, most of all where that element is among its competing phases.", "r²SCAN can give a metal moments that are too large, or that the real one lacks, and can choose the wrong order."], "structure": {"cell": {"a": 3.519, "c": 16.035}, "sites": [["Y", "2g", 0, 0, 0.1016], ["Y", "2g", 0, 0, 0.3663], ["Co", "1c", 0.5, 0.5, 0], ["In", "1d", 0.5, 0.5, 0.5], ["In", "2h", 0.5, 0.5, 0.2342]], "relaxed_in": "r²SCAN", "starting_structure": "a calculated one from the Alexandria database"}, "values": {"filled_shells": {"Y 4d": {"electrons_per_atom": 2.1, "centre_eV": -1.86, "lower_mark_eV": -5.0, "upper_mark_eV": -0.4}, "Co 3d": {"electrons_per_atom": 7.7, "centre_eV": -2.12, "lower_mark_eV": -3.3, "upper_mark_eV": -1.2}, "In 5s": {"electrons_per_atom": 1.2, "centre_eV": -5.79, "lower_mark_eV": -7.3, "upper_mark_eV": -3.1}, "In 5p": {"electrons_per_atom": 2.3, "centre_eV": -2.12, "lower_mark_eV": -5.3, "upper_mark_eV": -0.6}}, "states_at_the_fermi_level_per_eV_per_atom": 0.36, "mean_states_per_eV_per_atom_in_ranges_from_the_fermi_level": {"−1.5 to 0 eV": 0.79, "−0.3 to 0 eV": 0.38, "0 to 0.3 eV": 0.46, "0 to 1.5 eV": 0.71}, "shares_at_the_fermi_level_percent": {"Y 4d": 63, "In 5p": 22, "Co 3d": 5, "In 5s": 3, "the rest": 8}, "states_at_the_fermi_level_per_eV_per_atom_of_its_element": {"Y 4d": 0.46, "Co 3d": 0.13, "In 5s": 0.027, "In 5p": 0.21}}, "ground_state": {"method": "r²SCAN", "program": "our DFT code", "energy_above_hull_meV_per_atom": 16, "magnetic_order": "ferromagnetic"}, "notes_on_the_results": {"notes": ["Within 1.5 eV of the Fermi level the density of states, per eV and atom and averaged over about 0.1 eV, is highest (1.36) at −1.35 eV. It stays above half of that from −2.53 to −0.63 eV, which reaches beyond those 1.5 eV. Within 1.5 eV of the Fermi level it is lowest (0.36) at the Fermi level."]}, "run_times": {"this_property": ["Our DFT code, r²SCAN single point with density of states (8 atoms, 300 k-points, 1,444-point k-mesh for the density of states, spin-polarised): 39 s on 16 vCPUs (AMD EPYC)."]}}